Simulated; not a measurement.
{"formula": "CaZn2(BO3)2", "space_group": "P-3", "property": "electric field gradients and quadrupole couplings", "method": {"name": "r²SCAN+rVV10", "program": "dft", "known_error": "In our tests on 74 crystals, 83 quadrupole couplings of various elements lay typically 10% from the measured ones, and within 25% four times in five, though small ones can be far off."}, "notes": ["The gradients are for atoms at rest. Vzz is the tensor's principal value of largest size. A coupling is the size of eQVzz/h, for the isotope's tabulated quadrupole moment Q (Stone, IAEA, INDC(NDS)-0833, 2021).", "The remaining notes are on the crystal's structure and ground state.", "The gap in r²SCAN+rVV10 is typically 20 to 30% too narrow, by our tests."], "structure": {"cell": {"a": 5.063, "c": 5.796}, "sites": [["Ca", "1a", 0, 0, 0], ["Zn", "2d", "1/3", "2/3", 0.2952], ["B", "2d", "1/3", "2/3", 0.757], ["O", "6g", 0.0623, 0.3948, 0.7563]], "relaxed_in": "r²SCAN+rVV10", "starting_structure": "a calculated one from the Alexandria database"}, "values": {"sites": {"Ca": {"Vzz_1e21_V_per_m2": -2.13, "asymmetry": 0.0, "isotope": "43Ca", "quadrupole_coupling_size_MHz": 2.11, "highest_NQR_line_MHz": 0.451}, "Zn": {"Vzz_1e21_V_per_m2": 17.5, "asymmetry": 0.0, "isotope": "67Zn", "quadrupole_coupling_size_MHz": 51.5, "highest_NQR_line_MHz": 15.5}, "B": {"Vzz_1e21_V_per_m2": 2.56, "asymmetry": 0.0, "Vzz_axis": "along c", "isotope": "11B", "quadrupole_coupling_size_MHz": 2.51, "highest_NQR_line_MHz": 1.26}, "O": {"Vzz_1e21_V_per_m2": 6.76, "asymmetry": 0.73, "isotope": "17O", "quadrupole_coupling_size_MHz": 4.18, "highest_NQR_line_MHz": 1.16}}}, "ground_state": {"method": "r²SCAN+rVV10", "program": "dft", "energy_above_hull_meV_per_atom": 122, "magnetic_order": "none"}, "notes_on_the_results": {"notes": ["By Löwdin's projections, B's p orbital along the axis of Vzz holds 0.61 electrons, and the two across it 0.64 each on average. These counts move charge from anions to cations, so they compare only between sites with like neighbours, and to about 0.03 electron. In our tests an imbalance of under 0.2 electron followed the gradient poorly."]}, "run_times": {"this_property": ["r²SCAN+rVV10 single point with electric field gradients (11 atoms, 375 k-points): 15 s on 4 vCPUs (AMD EPYC).", "r²SCAN+rVV10 single point (11 atoms, 375 k-points): 19 s on 4 vCPUs (AMD EPYC).", "Together these used 2.3 vCPU-minutes."]}}